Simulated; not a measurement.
{"formula": "Fe3Co", "space_group": "I4/mmm", "property": "Bader charges", "method": {"name": "r²SCAN, with Bader's analysis of the density", "program": "our DFT code", "known_error": "In our tests on over 100 crystals, our DFT code's and VASP's mean charges of an element differed by 0.01 e in the median, and by about 0.3 e at most, in perchlorates, where our DFT code's match a calculation with all the electrons."}, "notes": ["Sites are numbered by element in the order of the structure's list, and are given only where an element's atoms differ by 0.05 e or more.", "A Bader charge is not an oxidation state: in a salt it's usually smaller, and in an alloy it also counts how the atoms share the space.", "Our own script averages the atoms' charges, and gives any maximum of the density on a bond between two like atoms of a non-metal or metalloid to those atoms.", "Electrons between the atoms, as in an electride, count as an atom's unless the density has a maximum there.", "The remaining notes are on the crystal's structure and ground state.", "r²SCAN puts the magnetic metals Cr, Fe and Co too low in energy beside many of their compounds, so one that has been made can seem unstable, most of all where that element is among its competing phases.", "r²SCAN can give a metal moments that are too large, or that the real one lacks, and can choose the wrong order."], "caution": "The crystal's structure or ground state is in some doubt; see the notes after the results.", "values": {"mean_charges_e": {"Fe": 0.09, "Co": -0.26}, "charges_of_unlike_sites_e": {"Fe1": 0.13, "Fe2": 0.14, "Fe3": -0.01}, "mean_basin_volumes_Å3": {"Fe": 11.3, "Co": 12.0}}, "structure": {"cell": {"a": 4.018, "c": 11.35}, "sites": [["Fe", "4c", 0, 0.5, 0], ["Fe", "4d", 0, 0.5, 0.25], ["Fe", "4e", 0, 0, 0.1237], ["Co", "4e", 0, 0, 0.3742]], "relaxed_in": "r²SCAN", "starting_structure": "a calculated one from the Alexandria database"}, "ground_state": {"method": "r²SCAN", "program": "our DFT code", "energy_above_hull_meV_per_atom": 11, "magnetic_order": "ferromagnetic"}, "notes_on_the_results": {"notes": ["The remaining notes are on the crystal's structure and ground state.", "Another structure of this formula, one from the Materials Project in space group P4/mmm, lies 6 meV per atom below the crystal."]}, "run_times": {"this_property": ["Our DFT code, r²SCAN single point with Bader charges (8 atoms, 864 k-points, spin-polarised): 86 s on 4 vCPUs (AMD EPYC)."]}}